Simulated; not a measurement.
{"formula": "Ga2Te3", "space_group": "Cm", "property": "plasma frequency and Fermi velocity", "method": {"name": "r²SCAN+rVV10", "program": "The DFT code and BoltzTraP2 26.3.1", "known_error": "In our tests on 28 metals, its plasma frequencies missed the measured ones by 13% in the median and were mostly too high, most of all in the magnets Fe and FeSn, at 1.7 and 2.6 times the measured."}, "notes": ["BoltzTraP2 interpolated the bands from 481 irreducible k-points. The sums over the Fermi surface are at 300 K, without spin–orbit coupling. The plasma frequency is Drude's, unscreened. All electrons are taken to have one mean free path λ, which isn't calculated. Correlations that make electrons heavier are left out."], "caution": "Some of these results are doubtful; see the notes after them.", "values": {"plasma_frequency_eV": 2.28, "rms_fermi_velocity_1e5_m_per_s": 5.15, "resistivity_times_mean_free_path_1e-16_ohm_m2": 50.2, "lowest_plasma_frequency_eV": 0.41, "highest_plasma_frequency_eV": 3.88, "resistivity_times_mean_free_path_along_best_axis_1e-16_ohm_m2": 17.4, "resistivity_times_mean_free_path_along_worst_axis_1e-16_ohm_m2": null}, "structure": {"cell": {"a": 13.858, "b": 3.944, "c": 11.491, "beta": 95.86}, "sites": [["Ga", "2a", 0, 0, 0], ["Ga", "2a", 0.0149, 0, 0.3374], ["Ga", "2a", 0.2443, 0, 0.8365], ["Ga", "2a", 0.7577, 0, 0.512], ["Te", "2a", 0.0582, 0, 0.7927], ["Te", "2a", 0.333, 0, 0.6437], ["Te", "2a", 0.558, 0, 0.1444], ["Te", "2a", 0.5676, 0, 0.4931], ["Te", "2a", 0.8048, 0, 0.9754], ["Te", "2a", 0.8229, 0, 0.31]], "relaxed_in": "r²SCAN+rVV10", "starting_structure": "a calculated one from the Alexandria database"}, "ground_state": {"method": "r²SCAN+rVV10", "program": "dft", "energy_above_hull_meV_per_atom": 95, "magnetic_order": "none"}, "notes_on_the_results": {"notes": ["The plasma frequency is 3.88 eV along b, 0.61 normal to the ab plane and 0.41 along a, with a root mean square of 2.28. On their own k-mesh, these sums have 0.23 states per eV and atom at the Fermi level.", "The resistivity times λ is 17.4 × 10⁻¹⁶ Ω m² along b, 613 at 3° from the normal to the ab plane and 1500 at 3° from a, with a harmonic mean of 50.2. A product of over 999 isn't given as a value, since it is only rough, and the k-mesh's noise can make it far too low.", "Its free electrons move almost only along one direction. Such a metal often opens a gap by a Peierls distortion, which needs a larger cell or less symmetry than the relaxation allows.", "The remaining notes are on the crystal's structure and ground state.", "The crystal lies 95 meV per atom above another structure of this formula, one from the Materials Project in space group Cc."]}, "run_times": {"this_property": ["r²SCAN+rVV10 single point with band energies, 5 runs (10 atoms, 160 k-points): from 19 s (bands at 64 k-points) to 72 s (bands at 320 k-points) on 16 vCPUs (AMD EPYC), summing to 3.8 min.", "BoltzTraP2, band interpolation and Boltzmann transport, 3 runs (10 atoms, 3 bands): from 3 s (64 irreducible k-points) to 3 s (481 irreducible k-points) on 4 vCPUs (AMD EPYC), summing to 9 s.", "Together these used 61 vCPU-minutes."]}}